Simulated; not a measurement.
{"formula": "Ca3Ce2ThN6", "space_group": "C2/m", "property": "spin–orbit splittings at the band edges", "method": {"name": "r²SCAN with spin–orbit coupling", "program": "dft", "known_error": "In our tests on 11 semiconductors with no atom heavier than tellurium, r²SCAN's split-off energies were typically 5% under the measured ones (in Carrier and Wei, arXiv:cond-mat/0403409), while its gaps are usually too narrow, and its spin splittings have had only one test against measurement (Sakano et al., arXiv:1205.3005)."}, "notes": ["The bands, and so the gap, were made self-consistent with spin–orbit coupling, with no atom moved.", "The crystal has an inversion, which with time reversal keeps every level twofold, so no band's spins are split.", "Coordinates of k are in the reciprocal axes of the conventional cell.", "The remaining notes are on the crystal's structure and ground state.", "The gap in r²SCAN is typically 20 to 30% too narrow, by our tests.", "With spin–orbit coupling a gap in r²SCAN is usually too narrow, so it needn't be nearer the real one than the gap without."], "structure": {"cell": {"a": 15.471, "b": 3.6, "c": 7.082, "beta": 101.87}, "sites": [["Ca", "2a", 0, 0, 0], ["Ca", "4i", 0.3307, 0, 0.667], ["Ce", "4i", 0.3326, 0, 0.1636], ["Th", "2c", 0, 0, 0.5], ["N", "4i", 0.1627, 0, 0.6023], ["N", "4i", 0.1742, 0, 0.068], ["N", "4i", 0.4929, 0, 0.2598]], "relaxed_in": "r²SCAN", "starting_structure": "a calculated one from the Alexandria database"}, "values": {"r²SCAN_gap_without_the_coupling_eV": 1.51, "r²SCAN_gap_with_the_coupling_eV": 1.25, "valence_top_at": "zone-boundary point k = (0.5, 0.5, 0)", "conduction_bottom_at": "near k = (0.5, 0, 0.29)", "valence_spin_splitting_meV": 0, "valence_spin_splitting_coefficient_α_eV_Å": 0, "conduction_spin_splitting_meV": 0, "conduction_spin_splitting_coefficient_α_eV_Å": 0}, "ground_state": {"method": "r²SCAN", "program": "dft", "energy_above_hull_meV_per_atom": 8, "magnetic_order": "none"}, "notes_on_the_results": {"notes": ["Without the coupling, neither edge is a threefold level that lies clear of the other bands, so no split-off energy is given."]}, "run_times": {"this_property": ["r²SCAN+SOC single point with band energies (12 atoms, 60 k-points, with a search for the band edges over many further k-points): 10 s on 16 vCPUs (AMD EPYC)."]}}